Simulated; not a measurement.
{"formula": "CuInI3Br", "space_group": "P1", "property": "effective masses", "method": {"name": "r²SCAN+rVV10 without spin–orbit coupling or phonons, as the bare bands' conductivity masses, averaged over each edge's carriers at 300 K", "program": "The DFT code and BoltzTraP2 26.3.1", "known_error": "In our tests against HSE06 with spin–orbit coupling, r²SCAN's mean masses were 8% off for the electrons of 12 semiconductors and 13% off for the holes of nine, which were mostly too light."}, "notes": ["A carrier's mass is the harmonic mean over directions.", "The distance to the next band is the least at one k-point, among the states within 0.1 eV of the edge.", "Spin–orbit coupling on its heavy atoms can change the masses markedly.", "The remaining notes are on the crystal's structure and ground state.", "r²SCAN binds monovalent Cu in halides too weakly against divalent Cu and the metal, by 0.3 to 0.5 eV for each Cu atom in our tests against measurement. So it makes the real CuCl, CuBr and CuI unstable, and halides with less Cu too stable.", "r²SCAN+rVV10 puts Cu's and Ag's filled d levels too high, so such a compound's gap is typically 1 to 2 eV too narrow, and can close.", "With spin–orbit coupling a gap in r²SCAN+rVV10 is usually too narrow, so it needn't be nearer the real one than the gap without."], "structure": {"cell": {"a": 5.999, "b": 6.06, "c": 7.201, "alpha": 114.47, "beta": 113.53, "gamma": 90.4}, "sites": [["Cu", "1a", 0, 0, 0], ["In", "1a", 0.2436, 0.7503, 0.5078], ["I", "1a", 0.3847, 0.3594, 0.2444], ["I", "1a", 0.6381, 0.1468, 0.7668], ["I", "1a", 0.8483, 0.8759, 0.2395], ["Br", "1a", 0.1189, 0.6381, 0.765]], "relaxed_in": "r²SCAN+rVV10", "starting_structure": "a calculated one from the Open Quantum Materials Database"}, "values": {"electron_mass_mₑ": 0.45, "electron_masses_by_direction_mₑ": {"at 5° from [1−10]": 0.33, "at 4° from [110]": 0.48, "at 6° from the normal to the ab plane": 0.62}, "electron_density_of_states_mass_mₑ": 0.43, "effective_density_of_conduction_states_at_300_K_per_cm3": 7e+18, "conduction_bottom_at": "Γ", "distance_to_the_next_conduction_band_eV": 1.93, "hole_mass_mₑ": 2.0, "hole_masses_by_direction_mₑ": {"at 18° from c": 1.0, "at 18° from the normal to the ac plane": 3.4, "at 26° from [1−10]": 4.4}, "hole_density_of_states_mass_mₑ": 2.7, "effective_density_of_valence_states_at_300_K_per_cm3": 1.1e+20, "valence_top_at": "Γ", "distance_to_the_next_valence_band_eV": 0.01}, "ground_state": {"method": "r²SCAN+rVV10", "program": "dft", "energy_above_hull_meV_per_atom": 23, "magnetic_order": "none"}, "run_times": {"this_property": ["r²SCAN+rVV10 single point with band energies, 5 runs (6 atoms, 48 k-points): from 10 s (bands at 320 k-points) to 22 s (bands at 268 k-points) on 16 vCPUs, summing to 78 s.", "BoltzTraP2, band interpolation and Boltzmann transport (6 atoms, 4 bands, 682 irreducible k-points): 12 s on 4 vCPUs (AMD EPYC).", "Together these used 22 vCPU-minutes."]}}